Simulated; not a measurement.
{"formula": "Mg5ZnO6", "space_group": "C2/m", "property": "Seebeck coefficient against doping and temperature", "of": {"carriers": "holes"}, "method": {"name": "Boltzmann equation at a constant relaxation time, on HSE06's bands with spin–orbit coupling, as our own script fitted them to its levels and r²SCAN's", "program": "The DFT code and BoltzTraP2 26.3.1"}, "notes": ["BoltzTraP2 interpolated the bands from 283 k-points that symmetry leaves distinct, and misses further points near the edges by about 2 meV.", "Each mass is that of one parabolic band with as many holes and the same conductivity or Seebeck coefficient.", "The values without an axis are for grains of all orientations side by side. In so low a symmetry the axes are the conductivity's principal ones, which are found anew at each doping and temperature.", "While one sign of carrier conducts, the coefficient depends on how the relaxation time changes with energy, and not on its length. The second set of values has scattering in proportion to the density of states, which in doped crystals missed measurements by more, nearly always falling short, and sometimes had the wrong sign.", "Doping only moves the Fermi level in the static crystal's bands, which is crude at 10²¹ per cm³. Phonon drag and polarons are left out, and whether the crystal can be so doped or so heated isn't calculated.", "The remaining notes are on the crystal's structure and ground state.", "The gap in r²SCAN is typically 20 to 30% too narrow, by our tests."], "caution": "Some of these results are doubtful; see the notes after them.", "values": {"net_doping_per_cm3": [1e+18, 1e+19, 1e+20, 1e+21], "seebeck_coefficient_microvolt_per_K": {"300 K": [574, 377, 190, 76], "600 K": [700, 502, 310, 160], "900 K": [792, 594, 398, 222]}, "seebeck_coefficient_with_scattering_by_density_of_states_microvolt_per_K": {"300 K": [515, 318, 137, -5], "600 K": [611, 413, 219, 48], "900 K": [683, 485, 288, 105]}, "seebeck_coefficient_by_axis_microvolt_per_K": {"best conducting": {"300 K": [577, 380, 193, 67], "600 K": [688, 490, 297, 136], "900 K": [766, 568, 372, 191]}, "second": {"300 K": [566, 369, 182, 77], "600 K": [700, 503, 312, 172], "900 K": [805, 607, 412, 239]}, "third": {"300 K": [574, 377, 194, 148], "600 K": [780, 583, 394, 253], "900 K": [875, 677, 481, 294]}}, "conductivity_over_relaxation_time_1e18_per_ohm_m_s": {"300 K": [0.021, 0.2, 2.0, 15], "600 K": [0.016, 0.16, 1.5, 12], "900 K": [0.011, 0.11, 1.1, 9.3]}, "conductivity_over_relaxation_time_by_axis_1e18_per_ohm_m_s": {"best conducting": {"300 K": [0.04, 0.4, 4.0, 31], "600 K": [0.03, 0.3, 2.9, 22], "900 K": [0.019, 0.19, 1.9, 16]}, "second": {"300 K": [0.017, 0.17, 1.6, 11], "600 K": [0.012, 0.12, 1.2, 9.2], "900 K": [0.0088, 0.088, 0.86, 7.6]}, "third": {"300 K": [0.0044, 0.044, 0.42, 3.8], "600 K": [0.0044, 0.044, 0.44, 4.6], "900 K": [0.0046, 0.046, 0.46, 4.7]}}, "fermi_level_below_the_valence_band_top_eV": {"300 K": [-0.11, -0.05, 0.02, 0.16], "600 K": [-0.28, -0.16, -0.04, 0.11], "900 K": [-0.51, -0.33, -0.15, 0.05]}, "conductivity_mass_in_electron_masses": {"300 K": [1.4, 1.4, 1.4, 1.9], "600 K": [1.8, 1.8, 1.9, 2.4], "900 K": [2.6, 2.6, 2.6, 3.0]}, "seebeck_mass_in_electron_masses": {"300 K": [1.9, 1.9, 1.9, 2.6], "600 K": [2.5, 2.5, 2.6, 3.4], "900 K": [3.4, 3.4, 3.4, 3.9]}, "highest_power_factor_over_relaxation_time_1e10_W_per_m_K2_s": {"300 K": 8.8, "600 K": 31, "900 K": 46}, "doping_at_that_power_factor_per_cm3": {"300 K": 1e+21, "600 K": 1e+21, "900 K": 1e+21}, "seebeck_coefficient_at_that_power_factor_microvolt_per_K": {"300 K": 76, "600 K": 160, "900 K": 222}, "with_a_coefficient_of_at_least_100_microvolt_per_K": {"highest_power_factor_over_relaxation_time_1e10_W_per_m_K2_s": {"300 K": 8.0}, "doping_at_that_power_factor_per_cm3": {"300 K": 3e+20}, "seebeck_coefficient_at_that_power_factor_microvolt_per_K": {"300 K": 128}}, "gap_of_these_bands_eV": 5.5}, "structure": {"cell": {"a": 5.164, "b": 8.94, "c": 5.163, "beta": 109.51}, "sites": [["Mg", "2a", 0, 0, 0], ["Mg", "4g", 0, 0.3346, 0], ["Mg", "4h", 0, 0.1669, 0.5], ["Zn", "2d", 0, 0.5, 0.5], ["O", "4i", 0.2467, 0, 0.7535], ["O", "8j", 0.2472, 0.1687, 0.2479]], "relaxed_in": "r²SCAN", "starting_structure": "a calculated one from the Alexandria database"}, "ground_state": {"method": "r²SCAN", "program": "dft", "energy_above_hull_meV_per_atom": 15, "magnetic_order": "none"}, "notes_on_the_results": {"notes": ["The bands are r²SCAN's, corrected by a fit to HSE06's own levels at 51 k-points. Near the edges the fit misses a point that is left out of it by about 7 meV, on average.", "The bands have a gap of 5.50 eV, against a gap of 4.46 eV in r²SCAN with spin–orbit coupling.", "Within 0.3 eV of their top, the valence bands have maxima at the zone-boundary point k = (0, 1, 0) (one valley), at the zone-boundary point k = (0, 0, 0.5) (one valley, 0.23 eV lower) and at the zone-boundary point k = (0.5, 0.5, 0) (2 valleys, 0.24 eV lower). Here k is in the reciprocal axes of the conventional cell. Valleys with a barrier of under 15 meV between them count as one.", "The highest power factor is sought among the dopings of 10¹⁷ to 10²¹ per cm³ that give the coefficient the carriers' own sign, and leave the Fermi level within 0.5 eV of the gap. At 300, 600 and 900 K it is still rising at one of those limits. At 300 K its coefficient is under 100 μV/K in size, so the carriers' own conduction of heat would leave a poor thermoelectric."], "on_the_method": {"known_error": "In our only tests with gaps over 1 eV in r²SCAN, on three oxides and TiCoSb, whose gaps reach 2.2 eV, it fell short of all 14 measured coefficients, typically by a third."}}, "run_times": {"this_property": ["r²SCAN+SOC single point with band energies, 5 runs (12 atoms, 84 k-points): from 9 s (bands at 15 k-points) to 23 s (bands at 149 k-points) on 16 vCPUs (AMD EPYC), summing to 77 s.", "Gaussian-process model of a hybrid's correction to the bands, 3 runs: 2 s each on 4 vCPUs (AMD EPYC), summing to 6 s.", "HSE06+SOC single point with band energies, 2 runs (12 atoms, 36 k-points, light settings): 67 s (bands at 20 k-points) and 67 s (bands at 16 k-points) on 16 vCPUs (AMD EPYC).", "BoltzTraP2, band interpolation and Boltzmann transport (12 atoms, 7 bands, 283 irreducible k-points): 10 s on 4 vCPUs (AMD EPYC).", "BoltzTraP2, band interpolation and search for valleys (12 atoms, 7 bands, 283 irreducible k-points): 6 s on 4 vCPUs (AMD EPYC).", "Together these used 58 vCPU-minutes."]}}